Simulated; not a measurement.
{"step": "H2O* + I* → HI* + OH*", "face": "W(110)", "about": "Part of a network of reactions for the thermal atomic layer deposition of W on itself. The slab was cut from the crystal at rev-vdW-DF2's lattice (a = 3.172 Å), and is 6.7 Å thick, with its lowest 50% of atoms held. In rev-vdW-DF2's tests of this slab with Cl, CO and an adatom, a finer k-mesh than the energies' moved an energy of adsorption by up to 0.04 eV (2.1%), a wider cell (where the site was the same) by 0.010 eV (0.5%), and more held layers by 0.02 eV (0.8%), where the percentages are of those energies' mean size.", "method": "Plane-wave PAW DFT in our DFT code. rev-vdW-DF2 made the structures and vibrations, from starts that learned potentials proposed, and r²SCAN+rVV10, optB88-vdW and RPBE are single points on those structures. optB88-vdW is close kin to rev-vdW-DF2, so their agreement shows little, and RPBE has no dispersion, so it binds large fragments too weakly. A star marks what is adsorbed. Each fragment is alone in its cell on a clean face, where a film that grows is crowded and rough. Energies are electronic, with no zero-point energy unless they say so. The slab is W64, with its lowest 32 atoms held, in a cell of 1.14 nm² by 22.5 Å, with a dipole correction. Its k-mesh is 3×3 for structures and 3×3 for energies, which are extrapolated from a Gaussian smearing of 0.2 eV. Each energy had a search for lower electronic states. rev-vdW-DF2's also tested for a magnet, and the other methods have spin only where it found one. Wavenumbers are with the slab held still, so by the reduced mass the stretch of a bond to one of its atoms is too low, by up to about half where that atom is much the lighter. Reactants and products are each at their lowest found, and apart, from runs that aren't among those timed here. Atoms count as bonded within 1.22 times the sum of their covalent radii plus 0.1 Å, and hollows of different stacking aren't told apart.", "search": "The learned potential PET-MAD began 18 scans and 40 guesses with the bonds half made, and refined the lowest, which it also tried at 24 other places. Another learned potential climbed from 32 copies of the lowest tops. DFT tried 3 of the lowest paths, and a lower one may exist. Moves between sites and conformers are taken to be faster than the step. One calculator jumped between all these structures, which is the likely cause of any warning on its trajectory's energy.", "known_errors": ["Against 15 barriers of small molecules on Ru, Rh, Ir and NiAl, derived from measurements (three are those of functionals that match molecular beams, one of them RPBE), the mean absolute error was 0.41 eV (46% of the mean size) in rev-vdW-DF2, 0.50 (55%) in r²SCAN+rVV10, 0.35 (39%) in optB88-vdW and 0.16 (18%) in RPBE. On average rev-vdW-DF2 put the 7 from the gas 0.56 eV (77%) too low, the 5 splittings on the surface 0.29 eV (31%) too low and the 3 recombinations 0.28 eV (22%) too high. In rev-vdW-DF2, 29 differences between them of over 0.2 eV (0.87 on average) were 58% off, and 86% had the right sign. So rev-vdW-DF2 missed our pass mark (0.2 eV and 25%, with differences under 50% off and 85% right in sign). RPBE met it. Trends between faces are barely tested. No measured case had a halogen, a precursor or a large ligand, or was on Mo or a silicide.", "A random 162 steps were searched again on PET-MAD alone, about three times as hard and from another seed. In rev-vdW-DF2 its top was over 0.1 eV lower (about 14% of a typical barrier) in 24, and that much higher in 11. Only 10 of the lower ones were converged saddles that lead to the products, and those were at most 0.5 eV lower.", "As a test of the program alone, VASP made r²SCAN+rVV10 single points on the same structures for 1099 steps of smaller fragments without spin. Its barriers differed from our DFT code's by a mean 0.004 eV (0.6% of their mean size), and by at most 0.03."], "outcome": "The top is a saddle that was converged on DFT's forces, with a negative curvature along its mode. DFT relaxations from its two sides gave the structures before and after it. Those could stop at 0.05 eV/Å, so either may be a shelf and no true minimum.", "top_above_the_reactants_eV": {"rev-vdW-DF2": 1.19, "r²SCAN+rVV10": 1.3, "optB88-vdW": 1.17, "RPBE": 1.37, "range": "0.20 eV, 16% of their mean size (0.13 eV without RPBE)"}, "reaction_energy_eV": {"rev-vdW-DF2": 1.08, "r²SCAN+rVV10": 1.13, "optB88-vdW": 1.07, "RPBE": 1.26, "range": "0.19 eV, 17% of their mean size (0.06 eV without RPBE)", "signs": "agree"}, "rates": {"about": "By transition-state theory, at kT/h over the highest in free energy of the top and the two sides, with no tunnelling, diffusion or count of equivalent paths. Where two fragments meet, a constant is per site, and is to be multiplied by both coverages. The adsorbate's atoms vibrate harmonically on a rigid slab, with imaginary modes and those under 50 cm⁻¹ raised to that, which understates the entropy of what is loosely bound.", "°C": [200, 300, 400], "forward": {"rev-vdW-DF2_zero_point_change_to_the_top_eV": -0.14, "rev-vdW-DF2_prefactor_over_the_top_at_300_°C_per_s": "7.7e+11", "log10_rate_constant_per_s": {"rev-vdW-DF2": [0.7, 2.7, 4.0], "r²SCAN+rVV10": [-0.4, 1.7, 3.2], "optB88-vdW": [0.9, 2.8, 4.2], "RPBE": [-1.2, 1.1, 2.7], "range": [2.1, 1.7, 1.5], "range_without_RPBE": [1.3, 1.1, 1.0]}}, "backward": {"rev-vdW-DF2_zero_point_change_to_the_top_eV": 0.0, "rev-vdW-DF2_prefactor_over_the_top_at_300_°C_per_s": "4.2e+12", "log10_rate_constant_per_s": {"rev-vdW-DF2": [11.4, 11.6, 11.8], "r²SCAN+rVV10": [10.9, 11.2, 11.4], "optB88-vdW": [11.5, 11.7, 11.8], "RPBE": [11.5, 11.7, 11.8], "range": [0.6, 0.5, 0.4], "range_without_RPBE": [0.6, 0.5, 0.4]}}}, "in_rev-vdW-DF2": {"apart": {"H2O*": "O to 1 W", "I*": "I to 3 W", "HI*": "I to 2 W", "OH*": "O to 3 W"}, "along_the_path": {"before": {"eV_against_the_top_on_the_structures_mesh": -0.93, "parting_O1–H3_Å": 0.99, "forming_H3–I4_Å": 2.83, "bonded": "O to 2 W; I to 3 W"}, "top": {"eV_against_the_top_on_the_structures_mesh": 0.0, "parting_O1–H3_Å": 1.91, "forming_H3–I4_Å": 1.72, "bonded": "O to 2 W; I to 2 W"}, "after": {"eV_against_the_top_on_the_structures_mesh": -0.02, "parting_O1–H3_Å": 2.39, "forming_H3–I4_Å": 1.72, "bonded": "O to 2 W; I to 2 W"}}, "at_the_top": {"bonds_to_the_slab_Å": {"O1–W(s)": [2.17, 2.19], "I4–W(s)": [2.87, 2.88]}, "own_bonds_Å": {"O1–H2": 0.98, "H3–I4": 1.72}, "bader_charge_e": -0.6, "bader_charges_e": {"O1": -1.17, "H2": 0.55, "H3": 0.01, "I4": 0.01}, "work_function_eV": {"clean": 5.02, "with_it": 4.33}, "d_band_centre_of_the_bonded_atoms_when_clean_eV": 0.0, "largest_move_of_a_slab_atom_Å": 0.09, "wavenumbers_cm-1": "279i 56 73 102 228 275 419 502 671 719 1642 3522", "structure_Å": "O1 0.00 0.00 1.74; H2 -0.84 -0.23 2.19; H3 1.45 0.02 2.99; I4 3.09 0.25 2.52; W(s) 0.55 -1.22 0.03; W(s) -0.40 1.38 0.08; W(s) 3.32 -1.20 0.04; W(s) 2.41 1.46 0.00"}}, "run_times": ["a search for a fragment's poses with the learned potential PET-MAD (67 atoms): 95 s on 16 vCPUs (AMD EPYC).", "a search for a step's saddles with the learned potential PET-MAD (68 atoms): 468 s on 16 vCPUs (AMD EPYC).", "rev-vdW-DF2 search for a saddle and its ends in our DFT code, with the learned potential PET-MAD choosing the steps, 2 runs (68 atoms): 717 to 963 s each on 16 vCPUs (AMD EPYC, Intel Xeon).", "rev-vdW-DF2 relaxation of a slab in our DFT code (64 atoms): 78 s on 16 vCPUs (Intel Xeon).", "rev-vdW-DF2 single point on a slab in our DFT code, with a search for lower electronic states, 3 runs (64 to 68 atoms): 35 to 349 s each on 16 vCPUs (AMD EPYC).", "r²SCAN+rVV10 single point on a slab in our DFT code, with a search for lower electronic states, 2 runs (64 to 68 atoms): 196 to 449 s each on 16 vCPUs (Intel Xeon).", "optB88-vdW single point on a slab in our DFT code, with a search for lower electronic states, 2 runs (64 to 68 atoms): 75 to 76 s each on 16 vCPUs (AMD EPYC, Intel Xeon).", "RPBE single point on a slab in our DFT code, with a search for lower electronic states, 2 runs (64 to 68 atoms): 36 to 130 s each on 16 vCPUs (AMD EPYC, Intel Xeon).", "searches for saddles and their ends with a learned potential, and not DFT (68 atoms): 23 s on one shared H100.", "rev-vdW-DF2 force constants of an adsorbate by finite differences in our DFT code (68 atoms): 828 s on 16 vCPUs (AMD EPYC)."]}